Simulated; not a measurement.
{"formula": "KBaAmO4", "space_group": "I4mm", "property": "magnetic ground state among collinear orders", "method": {"name": "r²SCAN", "program": "dft", "known_error": "On compounds of Ce, Yb and the actinides in our tests, it told rightly whether a magnet has a net moment or is an antiferromagnet in 29 of 41, and gave moments to 30 of 43 that have no magnetic order."}, "notes": ["The moments are spins alone, and a site's is that within a sphere whose radius is about 0.4 of its atom's shortest bond.", "A label such as O1 counts that element's sites, in the structure's order.", "The values with spin–orbit coupling rest on a further run, with no atom moved and the spins started along c. All the others leave it out.", "Nearly all the compounds of Am from which the hull is built are copies of like elements' compounds, so a missing competing phase is likelier than usual.", "A partly filled 5f shell has several states in r²SCAN, and a calculation can end in one that is up to 0.1 eV per atom above the lowest, with another gap and another ranking of the magnetic orders. In our tests against measurement, r²SCAN bound trivalent americium too weakly, by about 0.8 eV for each Am atom, and tetravalent by 0.4. So it can make americium divalent where it really isn't.", "The moments on americium are the spins alone, without the orbital moment, which opposes the spin and is usually as large or larger. The real moments on americium, and their order, may be quite different, or they may vanish.", "The fillings of the 5f orbitals in these states weren't compared, so some of the difference between them may not be a coupling of the spins.", "r²SCAN puts the filled 5f levels of americium too high and the empty ones too low, so the real gap may be much wider than r²SCAN's, as it was by 1.5 to 2 eV in our tests of three dioxides.", "With spin–orbit coupling a gap in r²SCAN is usually too narrow, so it needn't be nearer the real one than the gap without."], "caution": "Some of these results are doubtful; see the notes after them.", "values": {"magnetic_order": "antiferromagnetic", "kind_of_order_is_decided_in_this_method": true, "net_moment_μB_per_formula_unit": 0.0, "site_moments_μB": {"Am": [3.82, -3.82], "O1": [0.14, -0.14], "O2": [0.15, -0.15]}, "with_spin_orbit": {"sizes_of_spin_moments_μB": {"Am": 3.63, "O": {"from": 0.0, "to": 0.13}}}, "without_it_on_the_same_k_points": {"sizes_of_spin_moments_μB": {"Am": 3.82, "O": {"from": 0.0, "to": 0.15}}}, "list_of_orders": [{"order": "the ground state's order (spins opposed in all of the Am–Am pairs at 4.34 Å and half at 7.27 Å)", "energy_meV_per_magnetic_atom": -36}, {"order": "spins opposed in half of the Am–Am pairs at 4.34 Å and half at 7.27 Å", "energy_meV_per_magnetic_atom": -18.3}, {"order": "parallel spins", "energy_meV_per_magnetic_atom": 0}, {"order": "spins opposed in none of the Am–Am pairs at 4.34 Å and all at 7.27 Å", "energy_meV_per_magnetic_atom": 0.2}]}, "structure": {"cell": {"a": 4.337, "c": 13.181}, "sites": [["K", "2a", 0, 0, 0], ["Ba", "2a", 0, 0, 0.2938], ["Am", "2a", 0, 0, 0.6428], ["O", "2a", 0, 0, 0.4901], ["O", "2a", 0, 0, 0.7981], ["O", "4b", 0, 0.5, 0.153]], "relaxed_in": "r²SCAN", "starting_structure": "a guess, made by putting other elements into another crystal's structure, with its cell estimated from like compounds, by learned potentials and a fit to DFT's volumes"}, "ground_state": {"method": "r²SCAN", "program": "dft", "energy_above_hull_meV_per_atom": 0}, "notes_on_the_results": {"notes": ["By their coarse meshes of k-points, the list's energies can be several meV off.", "One compound that might be among its lowest competing phases, Ba₁₇Am₁₁O₄₂ (structure by analogy, space group P-1, with 70 atoms in its primitive cell), went uncalculated, so the energy above the hull may be too low.", "Spins are opposed in all of the Am–Am pairs at 4.34 Å and in none at 6.13 Å. The spins form alternating (110) layers, 3.1 Å apart. The pairs that O bridges at over 140° are Am–O–Am at 4.34 Å (173°), all opposed.", "This is the lowest state found from four collinear starts. The list's distances and energies, per Am, are from rougher runs with fewer k-points, on the structure relaxed from parallel spins. With the two compared states relaxed and with the full k-points, this state lies 38 meV per Am below parallel spins."]}}